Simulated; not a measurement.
{"formula": "CaMg2Ga2N4", "space_group": "Cm", "property": "spontaneous polarisation and its reversal", "method": {"name": "r²SCAN, by the Berry phase along a path from a relaxed non-polar structure, at 0 K", "program": "The DFT code, with our own scripts for that structure, the path, the branch and the barrier", "known_error": "The error of these figures isn't known, since our tests against measurement counted no such run."}, "notes": ["Of three far references that were found, DFT was given only the two that a learned potential, PET-OMat, chose after relaxing each itself. No value here is the potential's.", "References were sought only in the crystal's primitive cell. An antipolar order that needs a larger cell wasn't tried, and could lie far lower, even below the crystal.", "The search can miss a real ferroelectric, as in our tests it did NaNO₂, which reverses by turning its groups.", "The remaining notes are on the crystal's structure and ground state.", "The gap in r²SCAN is typically 20 to 30% too narrow, by our tests."], "caution": "Some of these results are doubtful; see the notes after them.", "values": {"spontaneous_polarisation_μC_per_cm2": null, "switching_barrier_upper_bound_meV_per_atom": null, "polar_well_depth_upper_bound_meV_per_atom": null, "ideal_switching_field_upper_bound_MV_per_cm": null}, "structure": {"cell": {"a": 11.35, "b": 3.291, "c": 8.157, "beta": 132.48}, "sites": [["Ca", "2a", 0, 0, 0], ["Mg", "2a", 0.2049, 0, 0.8536], ["Mg", "2a", 0.6699, 0, 0.4882], ["Ga", "2a", 0.4126, 0, 0.6173], ["Ga", "2a", 0.8525, 0, 0.2175], ["N", "2a", 0.2808, 0, 0.6911], ["N", "2a", 0.4386, 0, 0.1908], ["N", "2a", 0.6272, 0, 0.9137], ["N", "2a", 0.8484, 0, 0.4473]], "relaxed_in": "r²SCAN", "starting_structure": "a calculated one, made by putting other elements into a structure from the Materials Project or the Crystallography Open Database and relaxing it with the learned potential PET-OMat"}, "ground_state": {"method": "r²SCAN", "program": "dft", "energy_above_hull_meV_per_atom": 14, "magnetic_order": "none"}, "notes_on_the_results": {"notes": ["Those differ slightly, which adds to the error of any difference between the runs, and can by itself fail a check.", "This run failed a check, so its figures are only in these notes, as calculated, and aren't given as values. The route that was found is so long and so high that it says little of the crystal's own polarisation.", "The polarisation came out as 115 μC/cm², along [1 0 −0.06]. The polarisation is the change from the reference, a non-polar structure halfway to the reversed crystal, on the one branch that the Berry phase follows over 11 points of a path from there to the crystal, which are interpolated and not relaxed. It is the charge that this route carries, and one that moves other atoms, or turns whole molecules, can give another size or the opposite sign.", "Relaxed with its symmetry held, the reference has space group P-1, and came out 596 meV per atom above the crystal.", "With its own axes and origin, it has a = 3.767 Å, b = 5.376 Å, c = 6.649 Å, alpha = 90.17°, beta = 104.39° and gamma = 99.34°, with Ca at 1a (0, 0, 0), Mg at 1b (0, 0, 0.5), Mg at 1e (0.5, 0.5, 0), Ga at 2i (0.234, 0.6224, 0.3038), N at 1c (0, 0.5, 0), N at 1g (0, 0.5, 0.5) and N at 2i (0.4262, 0.1145, 0.7595).", "From the reference to the crystal, the crystal's sites move along the polarisation by Ca +1.21, Mg1 +1.53, Mg2 +0.37, Ga1 +0.25, Ga2 +0.44, N1 −0.17, N2 +0.08, N3 +0.31 and N4 −0.21 Å, measured from the mean of the N atoms. The largest shift in any direction is 1.71 Å, of Mg.", "Barrier to reversal: 596 meV per atom, since the reference is the top of the path. Another route could be easier.", "Ideal switching field: 124 MV/cm, from the path's steepest slope of the energy against the polarisation, with the whole crystal turning over at once. Real crystals switch at far lower fields, by moving the walls between domains, if they don't break down first.", "The path has a gap at every point that was calculated, and the reference's is 0.27 eV.", "Another reference, in space group P-1, lies 215 meV per atom above the crystal, so the polar well is at most that deep. It gives no firm polarisation, since on the way to it the gap closes, or falls under 0.15 eV, in r²SCAN (whose gaps are usually too narrow). Followed across the little gap that is left, its path gives a polarisation of 176 μC/cm² along [−0.04 0 1] and a barrier of at most 508 meV per atom, which are too unsure to be given as values.", "The search found only far references, which take a large shear, or a shift of over 1.2 Å for some atom or 0.56 Å as a root mean square. A real crystal may well not switch by so long a route.", "A path with a barrier of over 300 meV per atom doesn't show that a field could reverse the crystal."]}, "run_times": {"this_property": ["The learned potential PET-OMat, screening of polarisation-switching paths (9 atoms, 3 paths): 19 s on 4 vCPUs (AMD EPYC).", "r²SCAN relaxation, 4 runs (9 atoms): from 4 s (96 k-points, 2 steps) to 12 s (84 k-points, 10 steps) on 16 vCPUs, summing to 34 s.", "r²SCAN single point, 2 runs (9 atoms): 6 s (300 k-points) and 9 s (360 k-points) on 16 vCPUs (AMD EPYC).", "r²SCAN single point with band energies, 2 runs (9 atoms): 6 s (96 k-points, bands at 287 k-points) and 9 s (192 k-points, bands at 452 k-points) on 16 vCPUs (AMD EPYC).", "r²SCAN single point with band energies, 2 runs (9 atoms): 8 s (96 k-points, bands at 29 k-points) and 10 s (192 k-points, bands at 7 k-points) on 4 vCPUs (AMD EPYC).", "r²SCAN single point with Berry-phase polarisation, 19 runs (9 atoms, 9×9×9 k-mesh): 11 to 31 s each on 16 vCPUs, summing to 5.9 min.", "r²SCAN single point with Berry-phase polarisation (9 atoms, 9×9×9 k-mesh): 52 s on 16 vCPUs (AMD EPYC).", "Together these used 2.1 vCPU-hours."]}}